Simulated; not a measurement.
{"formula": "La4SiSb2", "space_group": "I-42d", "property": "magnetic moments under pressure", "method": {"name": "r²SCAN+rVV10, from cells of slightly less and more volume with the shape and atoms relaxed, at 0 K", "program": "dft", "known_error": "In our tests of r²SCAN on three strongly magnetic metals, the net moment's fall with pressure was within 12% of the measured one in two of them, but three times too small in YFe₂, and in 29 crystals whose d ln m/d ln V was 1 or more, another meta-GGA found no magnetic order in half, and typically differed by a factor of two in the rest."}, "notes": ["The values leave out spin–orbit coupling."], "caution": "The crystal's structure or ground state is in some doubt; see the notes after the results.", "structure": {"cell": {"a": 9.505, "c": 9.678}, "sites": [["La", "16e", 0.069, 0.1913, 0.2966], ["Si", "4a", 0, 0, 0], ["Sb", "8d", 0.3842, 0.25, 0.125]], "relaxed_in": "r²SCAN+rVV10", "starting_structure": "a guess, made by putting other elements into another crystal's structure, and relaxing or resizing it with learned potentials"}, "values": {"log_moment_slope_with_log_volume": 17.8, "hydrostatic_bulk_modulus_GPa": 50.5}, "ground_state": {"method": "r²SCAN+rVV10", "program": "dft", "energy_above_hull_meV_per_atom": 7, "magnetic_order": "ferromagnetic", "kind_of_order_is_decided_in_this_method": false}, "notes_on_the_results": {"notes": ["With 2% less and more volume (steps of 0.02 in ln V), and the shape and atoms relaxed, in the same magnetic order, the pressure changes by +1.04 and −0.98 GPa, which is a bulk modulus of 50.5 GPa. Each 1% of volume changes a by 0.30% and c by 0.41%.", "The integral of the spin density's size, which is 0.18 μB per atom, changes by −44.13% when squeezed and by +27.01% when stretched, so d ln m/d ln V is 17.78. The net moment changes by −0.501 and +0.303 μB per formula unit.", "The remaining notes are on the crystal's structure and ground state.", "The magnetic order is undecided, since the lowest states are too close to rank with confidence. DFT often gives a metal weak moments that the real one lacks, so this one's may not be real."]}, "run_times": {"this_property": ["r²SCAN+rVV10 relaxation in a fixed cell, 5 runs (14 atoms, 6×6×6 k-mesh, spin-polarised): from 48 s (1 step) to 2.5 min (3 steps) on 16 vCPUs (AMD EPYC), summing to 8.2 min."]}}